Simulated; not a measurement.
{"formula": "Fr2KGdAt6", "space_group": "Fm-3m", "property": "band gap", "method": {"name": "HSE06, without phonons or spin–orbit coupling, but for the values that name the coupling", "program": "dft", "known_error": "We have no test against measurement on compounds of At, and in our tests on ten ionic halides to which it gave 4 to 6 eV, HSE06 was 1.1 to 2.6 eV narrower than the measured band gap."}, "notes": ["That is with the moments along c, and is only an estimate, since a magnet's band edges may be other states in the two methods.", "The remaining notes are on the crystal's structure and ground state.", "Nearly all the compounds of At and Fr from which the hull is built are copies of like elements' compounds, so a missing competing phase is likelier than usual.", "Spin–orbit coupling, left out unless a result names it, is strong in At. In our r²SCAN tests it raised four astatides' formation energies by 0.2 eV per At atom, lowered KAtF₄'s by as much, and narrowed the astatides' gaps by up to 0.9 eV.", "r²SCAN+rVV10 can choose the wrong magnetic order, or give one to a crystal that really has none."], "caution": "The crystal's structure or ground state is in some doubt; see the notes after the results.", "values": {"band_gap_eV": 3.54, "gap_type": "direct", "valence_top_at": "Γ", "conduction_bottom_at": "Γ", "least_direct_gap_eV": 3.54, "band_gap_with_spin_orbit_eV": 2.85}, "structure": {"cell": {"a": 12.882}, "sites": [["Fr", "8c", 0.25, 0.25, 0.25], ["K", "4a", 0, 0, 0], ["Gd", "4b", 0.5, 0.5, 0.5], ["At", "24e", 0.259, 0, 0]], "relaxed_in": "r²SCAN+rVV10", "starting_structure": "a guess, made by putting other elements into another crystal's structure, with its cell estimated from like compounds, by learned potentials and a fit to DFT's volumes"}, "ground_state": {"method": "r²SCAN+rVV10", "program": "dft", "energy_above_hull_meV_per_atom": 45, "band_gap_eV": 2.4, "band_gap_with_spin_orbit_eV": 1.7, "magnetic_order": "ferromagnetic", "kind_of_order_is_decided_in_this_method": false}, "notes_on_the_results": {"notes": ["Both edges belong to the majority spin.", "The gap with spin–orbit coupling is HSE06's, less the 0.69 eV that the coupling takes from the gap in r²SCAN+rVV10 on this structure.", "The remaining notes are on the crystal's structure and ground state.", "The magnetic order is undecided, since the lowest states are too close to rank with confidence. The spins lie 9.1 Å or more apart and hardly couple, so they would be paramagnetic at all but the lowest temperatures."]}, "run_times": {"this_property": ["HSE06 single point (10 atoms, 2×2×2 k-mesh, spin-polarised): 19 s on 32 vCPUs (Intel Xeon)."]}}